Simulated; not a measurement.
{"formula": "Bi5MnFe4O15", "space_group": "P1", "property": "orbital make-up of the electronic states", "method": {"name": "r²SCAN+U (U = 1.7 eV on Mn and 2.5 eV on Fe), with Löwdin's projections of the states", "program": "our DFT code", "known_error": "In our tests on eleven compounds of Cr to Ni, VASP's U, which acts on other orbitals than our DFT code's, gave the d states 1 to 9 points more of the valence edge, in one made the lowest empty state another band's, and moved the d states' centre up by up to 0.4 eV and the anion's p down by up to 0.6 in the five where those were compared, while another choice of orbitals often changes a share by 10 to 60% of itself."}, "notes": ["Our DFT code projects the states on free atoms' orbitals, made orthogonal by Löwdin's method, and our own script averages over energy, so counts and shares are approximate.", "A shell's centre is the mean energy of the middle 80% of its filled states, over all its element's atoms, and its marks are the means around their 10% and 90% points. Its count includes its share of the bonds, so a formally empty shell has one too.", "What a shell has below the lowest energy that is counted, as in the 2s bands of N, O and F, is left out, so its count can be short.", "Energies are from the valence-band top, and states are counted down to −12 eV, or −17 for Bi 6s. A shell may have gaps between its marks, so its centre is a mean and needn't be a level. Weight in a distant band can pull a mark far out, and the centre too.", "The U lowers the filled states of the shell that it acts on and raises the empty ones, so these figures depend on its size.", "The shares of the highest filled and the lowest empty state are means over any states that are degenerate with them. Those within 0.3 eV can differ, since a flatter band nearby can outweigh that state.", "The rest of the states lies in shells that aren't named, such as most elements' outer s, or in no orbital, as between the atoms. Most metals' empty p shells aren't projected on, so their neighbours' counts and shares take in part of that weight.", "These states are calculated without spin–orbit coupling, which would split Bi 6p.", "The remaining notes are on the crystal's structure and ground state.", "In our tests on oxides, the gap in r²SCAN with a U missed measured ones by 0.5 eV on average, and was about as often too wide as too narrow.", "r²SCAN+U can choose the wrong magnetic order, or give one to a crystal that really has none."], "caution": "The crystal's structure or ground state is in some doubt; see the notes after the results.", "structure": {"cell": {"a": 5.685, "b": 9.663, "c": 12.347, "alpha": 97.81, "beta": 101.87, "gamma": 105.3}, "sites": [["Bi", "1a", 0, 0, 0], ["Bi", "1a", 0.0851, 0.9003, 0.3008], ["Bi", "1a", 0.1927, 0.8003, 0.6008], ["Bi", "1a", 0.3003, 0.7031, 0.9038], ["Bi", "1a", 0.3947, 0.5962, 0.1981], ["Bi", "1a", 0.4961, 0.4981, 0.5048], ["Bi", "1a", 0.5838, 0.3966, 0.7941], ["Bi", "1a", 0.6963, 0.3022, 0.1008], ["Bi", "1a", 0.8023, 0.1993, 0.3968], ["Bi", "1a", 0.8874, 0.0983, 0.6983], ["Mn", "1a", 0.3182, 0.2461, 0.2707], ["Mn", "1a", 0.8192, 0.7436, 0.7692], ["Fe", "1a", 0.0163, 0.5463, 0.3678], ["Fe", "1a", 0.1013, 0.4442, 0.6664], ["Fe", "1a", 0.2053, 0.3437, 0.9642], ["Fe", "1a", 0.4027, 0.1419, 0.5638], ["Fe", "1a", 0.5143, 0.049, 0.8699], ["Fe", "1a", 0.605, 0.9454, 0.1662], ["Fe", "1a", 0.7015, 0.8417, 0.4669], ["Fe", "1a", 0.9085, 0.6448, 0.0667], ["O", "1a", 0.0279, 0.6307, 0.7138], ["O", "1a", 0.0372, 0.6381, 0.2356], ["O", "1a", 0.074, 0.4792, 0.0483], ["O", "1a", 0.0935, 0.4534, 0.507], ["O", "1a", 0.0984, 0.9737, 0.5034], ["O", "1a", 0.201, 0.9017, 0.8599], ["O", "1a", 0.2207, 0.4334, 0.8337], ["O", "1a", 0.2616, 0.2726, 0.6474], ["O", "1a", 0.2586, 0.4292, 0.3149], ["O", "1a", 0.2989, 0.2613, 0.1162], ["O", "1a", 0.3061, 0.774, 0.0962], ["O", "1a", 0.3814, 0.6958, 0.4558], ["O", "1a", 0.417, 0.2384, 0.4319], ["O", "1a", 0.435, 0.2271, 0.9204], ["O", "1a", 0.4578, 0.0786, 0.2501], ["O", "1a", 0.4911, 0.0607, 0.7113], ["O", "1a", 0.4878, 0.5646, 0.6987], ["O", "1a", 0.5833, 0.5003, 0.0518], ["O", "1a", 0.6392, 0.0381, 0.0372], ["O", "1a", 0.632, 0.0239, 0.5186], ["O", "1a", 0.686, 0.875, 0.85], ["O", "1a", 0.6804, 0.853, 0.309], ["O", "1a", 0.7308, 0.3727, 0.3018], ["O", "1a", 0.7705, 0.3005, 0.6492], ["O", "1a", 0.8341, 0.8394, 0.6421], ["O", "1a", 0.8421, 0.8284, 0.1178], ["O", "1a", 0.8765, 0.6793, 0.4511], ["O", "1a", 0.8927, 0.6577, 0.9055], ["O", "1a", 0.9064, 0.1733, 0.9042], ["O", "1a", 0.9587, 0.0946, 0.2574]], "relaxed_in": "r²SCAN+U (U = 1.7 eV on Mn and 2.5 eV on Fe)", "starting_structure": "a calculated one from the Materials Project"}, "values": {"filled_shells": {"Bi 6s": {"electrons_per_atom": 1.8, "centre_eV": -8.82, "lower_mark_eV": -10.3, "upper_mark_eV": -1.4}, "Bi 6p": {"electrons_per_atom": 1.3, "centre_eV": -4.06, "lower_mark_eV": -6.1, "upper_mark_eV": -1.9}, "Mn 3d": {"electrons_per_atom": 4.9, "centre_eV": -3.55, "lower_mark_eV": -5.6, "upper_mark_eV": -0.8}, "Fe 3d": {"electrons_per_atom": 5.7, "centre_eV": -5.99, "lower_mark_eV": -7.1, "upper_mark_eV": -2.0}, "O 2p": {"electrons_per_atom": 5.1, "centre_eV": -3.14, "lower_mark_eV": -6.1, "upper_mark_eV": -1.1}}, "shares_within_0.3_eV_of_the_valence_band_top_percent": {"O 2p": 51, "Mn 3d": 35, "Fe 3d": 7, "Bi 6s": 1, "Bi 6p": 1, "the rest": 4}, "shares_within_0.3_eV_of_the_conduction_band_bottom_percent": {"Mn 3d": 42, "Fe 3d": 27, "O 2p": 23, "Bi 6p": 2, "the rest": 6}, "shares_of_the_highest_filled_state_percent": {"O 2p": 56, "Mn 3d": 32, "Fe 3d": 5, "Bi 6s": 3, "Bi 6p": 1, "the rest": 4}, "shares_of_the_lowest_empty_state_percent": {"Mn 3d": 42, "Fe 3d": 28, "O 2p": 22, "Bi 6p": 2, "the rest": 6}}, "ground_state": {"method": "r²SCAN+U", "program": "our DFT code", "energy_above_hull_meV_per_atom": 16, "magnetic_order": "ferrimagnetic"}, "notes_on_the_results": {"notes": ["The remaining notes are on the crystal's structure and ground state.", "Its opposed Mn and Fe moments are equal, as in an antiferromagnet, and it counts as ferrimagnetic only because no symmetry relates their sites.", "The electrons with a U may settle in several states, and this is the lowest that a search found in this cell."]}, "run_times": {"this_property": ["Our DFT code, r²SCAN+U single point with density of states (50 atoms, 45 k-points, 330-point k-mesh for the density of states, spin-polarised): 41 min on 16 vCPUs (Intel Xeon)."]}}